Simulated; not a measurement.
{"formula": "BaZnTe2O7", "space_group": "Ama2", "property": "second-order optical susceptibility", "method": {"name": "r²SCAN perturbation theory to third order, for the electrons at low frequency with the ions held", "program": "The DFT code, with our own scripts for the figures over directions", "known_error": "In our tests on 17 crystals with gaps over 1.5 eV in r²SCAN, a main entry was typically 15% from the one measured with infrared light and at worst 3 times it, in NaNO₂, and small entries were far rougher."}, "notes": ["The response has local fields but no excitons, and keeps r²SCAN's own gap, which is about 2.5 eV on its k-mesh, though a mesh can miss the band edges.", "d is half of χ⁽²⁾, in Voigt's notation with x, y and z along a, b and c. Symmetry, and Kleinman's at low frequency, gives the entries that aren't listed, and all change sign in the inverted crystal.", "A powder's d is Kurtz and Perry's root mean square over orientations, which ignores phase matching. The largest d is a size, without its sign.", "r²SCAN can make the gap of an oxide of Zn far too narrow and the electrons' response too large, as in our tests it made ZnO's d₃₃ three times what Zu et al. (arXiv:2304.14532) measured.", "The values leave out spin–orbit coupling.", "The remaining notes are on the crystal's structure and ground state.", "The gap of an oxide of Zn, Cd, In or tetravalent Sn in r²SCAN is often half the real one."], "structure": {"cell": {"a": 5.56, "b": 15.405, "c": 7.323}, "sites": [["Ba", "4b", 0.25, 0.2105, 0], ["Zn", "4b", 0.25, 0.1152, 0.4838], ["Te", "4b", 0.25, 0.4223, 0.7385], ["Te", "4b", 0.25, 0.4266, 0.2547], ["O", "4a", 0, 0, 0.1287], ["O", "4b", 0.25, 0.3654, 0.4985], ["O", "4b", 0.25, 0.4841, 0.9669], ["O", "8c", 0.006, 0.1443, 0.6894], ["O", "8c", 0.0061, 0.3442, 0.8092]], "relaxed_in": "r²SCAN", "starting_structure": "a measured one from the Crystallography Open Database"}, "values": {"powder_d_pm_per_V": 2.88, "largest_d_with_pump_and_harmonic_polarised_alike_pm_per_V": 6.88, "light_polarised_for_that_d": "along c", "d_pm_per_V": {"d33": 6.88, "d31": -1.84, "d32": -1.19}, "refractive_indices_for_light_polarised": {"along a": 2.011, "along b": 1.871, "along c": 2.093}, "miller_ratio_pm_per_V": 0.109}, "ground_state": {"method": "r²SCAN", "program": "dft", "energy_above_hull_meV_per_atom": 0, "magnetic_order": "none"}, "notes_on_the_results": {"notes": ["Miller's ratio is the powder's d over the cube of the mean linear susceptibility. The run bounds its own numerical error at 0.01 pm/V in an entry of d."]}, "run_times": {"this_property": ["r²SCAN DFPT Raman tensors and χ⁽²⁾ with their ground state (22 atoms, 4×4×4 k-mesh, 80-point k-mesh for the density and further k-points of its own for the field's response): 2.4 min on 16 vCPUs (AMD EPYC)."]}}